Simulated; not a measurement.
{"formula": "Sc4Co2IrCu", "space_group": "R-3m", "property": "altermagnetism and spin splitting", "method": {"name": "r²SCAN", "program": "dft", "known_error": "Its classing of a given order agreed with a second analysis for all 137 antiferromagnets in our tests, so it is as sure as the calculated order and structure."}, "notes": ["The values leave out spin–orbit coupling.", "The remaining notes are on the crystal's structure and ground state.", "r²SCAN puts the magnetic metals Cr, Fe and Co too low in energy beside many of their compounds, so one that has been made can seem unstable, most of all where that element is among its competing phases.", "r²SCAN can give a metal moments that are too large, or that the real one lacks, and can choose the wrong order."], "values": {"is_altermagnet": false, "largest_spin_moment_within_a_sphere_μB": 1.45}, "structure": {"cell": {"a": 4.521, "c": 22.203}, "sites": [["Sc", "6c", 0, 0, 0.1233], ["Sc", "6c", 0, 0, 0.3737], ["Co", "6c", 0, 0, 0.25], ["Ir", "3a", 0, 0, 0], ["Cu", "3b", 0, 0, 0.5]], "relaxed_in": "r²SCAN", "starting_structure": "a calculated one from the Alexandria database"}, "ground_state": {"method": "r²SCAN", "program": "dft", "energy_above_hull_meV_per_atom": 21, "magnetic_order": "antiferromagnetic"}, "notes_on_the_results": {"notes": ["In the calculated order, spins are opposed in 2/3 of the Co–Co pairs at 4.52 Å and in none at 6.40 Å. The real crystal's pattern can be another.", "It isn't an altermagnet, since a translation takes one spin's atoms to the other's, which makes the two spins' bands the same at every k-point. None of the orders that were searched is one."]}}